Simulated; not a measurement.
{"formula": "LiCrGe2O6", "space_group": "P2_1/c", "property": "relaxed structure and ground state", "method": {"name": "PBE0", "program": "dft", "in_general": "The crystal is relaxed with density functional theory in a plane-wave PAW code, using PBE0, a hybrid functional with a quarter of exact exchange, with spin. DFT starts from a learned potential's guess (PET-MAD or PET-OMat) where that lies near the starting structure, and from the starting structure too where the guess goes far. A few collinear magnetic orders are tried wherever a moment survives, and the relaxation keeps the starting symmetry unless such an order lowers it. All this is at 0 K, for perfectly ordered crystals, without zero-point energy, spin–orbit coupling, a Hubbard U or long-range dispersion forces. Here r²SCAN relaxes each crystal first and searches its magnetic orders. PBE0 then relaxes it again on a coarser k-mesh, and its energy is corrected to the usual mesh by the change that r²SCAN shows between the two. In HSE06, where we tested it, that leaves an error of about 2 meV per atom in an insulator, and up to 20 in a metal. Where both functionals give a crystal no moments and a gap of over 0.15 eV, and r²SCAN shows that the coarser mesh displaces its structure, that is corrected in the same way."}, "structure": {"cell": {"a": 9.519, "b": 8.744, "c": 5.359, "beta": 102.92}, "sites": [["Li", "4e", 0.2454, 0.0073, 0.466], ["Cr", "4e", 0.2489, 0.6591, 0.4624], ["Ge", "4e", 0.0536, 0.1583, 0.8226], ["Ge", "4e", 0.4525, 0.1562, 0.2272], ["O", "4e", 0.1113, 0.1896, 0.154], ["O", "4e", 0.1328, 0.5061, 0.2464], ["O", "4e", 0.137, 0.6679, 0.7427], ["O", "4e", 0.3579, 0.6681, 0.1862], ["O", "4e", 0.3827, 0.208, 0.4928], ["O", "4e", 0.3845, 0.5245, 0.6697]], "relaxed_in": "PBE0", "starting_structure": "a measured one from the Crystallography Open Database", "before_relaxation": {"space_group": "P2_1/c", "cell": {"a": 9.52, "b": 8.719, "c": 5.341, "beta": 103.15}, "sites": [["Li", "4e", 0.2429, 0.0141, 0.4639], ["Cr", "4e", 0.2487, 0.6599, 0.4614], ["Ge", "4e", 0.0542, 0.1584, 0.8246], ["Ge", "4e", 0.4532, 0.1556, 0.2266], ["O", "4e", 0.1129, 0.1891, 0.1577], ["O", "4e", 0.1308, 0.5072, 0.2447], ["O", "4e", 0.1359, 0.6679, 0.7409], ["O", "4e", 0.3573, 0.6675, 0.1841], ["O", "4e", 0.3824, 0.2094, 0.4903], ["O", "4e", 0.3858, 0.5259, 0.6688]]}}, "values": {"volume_Å3_per_atom": 10.87, "density_g_per_cm3": 4.59, "formation_energy_eV_per_atom": -1.976, "band_gap_eV": 5.41, "least_direct_gap_eV": 5.56, "magnetic_order": "ferromagnetic", "net_spin_moment_μB_per_formula_unit": 3.0, "largest_atomic_spin_moment_μB": 2.4}, "measured": ["Measured at 295 K: a = 9.520 Å, b = 8.719 Å, c = 5.341 Å and β = 103.15° (Redhammer et al., Acta Crystallographica C, 2008; COD 2016855). The relaxed volume is 0.7% larger. In the measured cell, the relaxed fractional coordinates put every atom within 0.07 Å of its measured place."], "notes_on_the_results": {"notes": ["Relaxed LiCrGe₂O₆: space group P2_1/c, 40 atoms in the primitive cell, 10.87 Å³ per atom, 4.59 g/cm³", "Neighbours: Li has 6 O at 2.04 to 2.45 Å [LiO₆ octahedron, uneven bonds, angles 73 to 114°]. Cr has 6 O at 1.91 to 2.06 Å [CrO₆ octahedron, angles 80 to 98°]. Ge1 and Ge2 have 4 O at 1.71 to 1.77 Å [GeO₄ tetrahedron, angles 101 to 119°]. O1 has 2 Ge at 1.76 Å (125° apart) and 1 Li at 2.45 Å. O2 has 1 Ge at 1.71 Å, 1 Cr at 1.94 Å and 1 Li at 2.04 Å. O3 and O4 have 1 Ge at 1.76 to 1.77 Å, 2 Cr at 1.99 to 2.06 Å and 1 Li at 2.07 to 2.08 Å. O5 has 2 Ge at 1.75 and 1.76 Å (127° apart) and 1 Li at 2.17 Å. O6 has 1 Ge at 1.71 Å, 1 Cr at 1.91 Å (Ge–O–Cr 149°) and 1 Li at 2.30 Å. The shortest Li–Ge distance is 2.89 Å, Li–Cr 3.03 Å, Cr–Cr 3.12 Å, Ge–Ge 3.12 Å and Cr–Ge 3.23 Å.", "Formation energy: −1.976 eV per atom, from bcc Li (space group Im-3m), antiferromagnetic bcc Cr (space group Im-3m), Ge (space group Fd-3m) and O₂ molecules.", "Magnetism: undecided, since PBE0 can't rank its best parallel and opposed orders. The results here are for the one that is ferromagnetic, with a net moment of 3.00 μB per formula unit (μ₀M = 0.322 T). The moments within atomic spheres, whose radii are about 0.4 of each atom's shortest bond and so grow with it, are Cr 2.40 μB. r²SCAN searched the magnetic orders from 15 collinear starts, and its best with opposed spins was then relaxed in PBE0, as were parallel spins. In PBE0 it lies 0.3 meV per Cr below them, which is too little to rank them. In r²SCAN itself, the best order with opposed spins lies 0.4 meV per Cr below parallel spins.", "r²SCAN had relaxed the crystal to 10.83 Å³ per atom.", "Band gap (PBE0): 5.41 eV, indirect, from a point near k = (0.5, 0.42, 0) to a point near k = (0.38, 0.02, −0.4). Both edges belong to the majority spin. The least direct gap within one spin is 5.56 eV, at a point near k = (0.36, 0.06, −0.4). On this structure r²SCAN's gap is 2.69 eV, and its least direct gap within one spin is 2.77 eV. Here k is in the reciprocal axes of the conventional cell."]}, "run_times": {"this_calculation": ["r²SCAN single point, 25 runs (spin-polarised): from 7 s (40 atoms, 16 k-points, light settings) to 1.8 min (80 atoms, 60 k-points) on 16 vCPUs, summing to 15 min.", "r²SCAN single point, 2 runs (40 atoms): 13 s (16 k-points, light settings) and 29 s (8 k-points, spin-polarised) on 4 vCPUs.", "r²SCAN relaxation, 2 runs (spin-polarised): 38 s (40 atoms, 24 k-points, 6 steps) and 6.2 min (80 atoms, 60 k-points, 5 steps) on 16 vCPUs (Intel Xeon).", "PBE0 single point (40 atoms, 8 k-points, spin-polarised): 47 s on 16 vCPUs (AMD EPYC).", "PBE0 single point (80 atoms, 4 k-points, spin-polarised): 53 s on 32 vCPUs (AMD EPYC).", "PBEsol+U single point (40 atoms, 6 k-points, spin-polarised): 16 s on 4 vCPUs (Intel Xeon).", "PBEsol+U single point (80 atoms, 6 k-points, spin-polarised): 17 s on 16 vCPUs (AMD EPYC).", "PBE0 single point (40 atoms, 8 k-points, spin-polarised): 5.0 min on 16 vCPUs (Intel Xeon).", "PBE0 single point (80 atoms, 4 k-points, spin-polarised): 6.0 min on 32 vCPUs (AMD EPYC).", "PBE0 relaxation (80 atoms, 4 k-points, spin-polarised, 5 steps): 2.4 min on 32 vCPUs (AMD EPYC).", "PBE0 relaxation (40 atoms, 8 k-points, spin-polarised, 5 steps): 2.1 min on 16 vCPUs (AMD EPYC).", "r²SCAN single point with band energies, 3 runs (40 atoms, 96 k-points, spin-polarised): from 40 s (bands at 23 k-points) to 66 s (bands at 44 k-points) on 16 vCPUs, summing to 2.5 min.", "PBE0 single point with band energies (40 atoms, 20 k-points, bands at 3 k-points, spin-polarised): 2.4 min on 16 vCPUs (Intel Xeon).", "Together these used 14 vCPU-hours."]}}